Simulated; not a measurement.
{"formula": "Ba2AgTeO6", "space_group": "I4/m", "property": "dielectric response", "method": {"name": "r²SCAN finite displacements for the vibrations and the Born charges, by forces and Berry phases, and HSE06 perturbation theory for the electronic permittivity, at 0 K, in its magnetic order and averaged over that order's domains", "program": "dft", "known_error": "In our tests of this method on magnetic insulators in which HSE06 gave a value, most of them with a U, the electronic permittivity was typically 5% from the measured one (12 crystals, whose mean errors reached 10%), and the static one typically 7% (15, many measured at room temperature, whose mean errors reached 21%), but no tested crystal had a moment on a 4d or 5d metal."}, "notes": ["Perturbation theory here doesn't take r²SCAN with spin, so the electronic permittivity is HSE06's, on the same structure.", "The indices and the reflectance, at normal incidence, hold well below the gap and above the vibrations, and the polarisability is by Clausius and Mossotti's relation. A single permittivity is a mean over directions, and the single index and the reflectance follow from the mean electronic permittivity. The principal indices are listed lowest first, and the birefringence is their spread.", "Tensors have x along a and y in the plane of a and b, and a Born tensor is that of the atom at its site's listed position, with a row for each direction of the field. An element's sites are numbered in the structure's order.", "The listed frequencies are harmonic, at Γ and transverse, with each degenerate set given once. Stability away from Γ wasn't calculated.", "The values leave out spin–orbit coupling.", "The remaining notes are on the crystal's structure and ground state.", "r²SCAN can choose the wrong magnetic order, or give one to a crystal that really has none."], "caution": "Some of these results are doubtful; see the notes after them.", "values": {"static_permittivity": 17.8, "electronic_permittivity": 5.38, "ionic_permittivity": 12.5, "refractive_index": 2.32, "principal_refractive_indices": [2.034, 2.45, 2.45], "birefringence": 0.416, "reflectance_below_the_gap": 0.158, "electronic_polarisability_Å3_per_formula_unit": 20.9, "static_permittivity_tensor": [[19.5, 0, 0], [0, 19.5, 0], [0, 0, 14.5]], "electronic_permittivity_tensor": [[6.0, 0, 0], [0, 6.0, 0], [0, 0, 4.14]], "born_charges_e": [{"site": "Ag", "mean": 2.28, "tensor": [[2.86, -0.1, 0], [0.1, 2.86, 0], [0, 0, 1.13]]}, {"site": "Ba", "mean": 2.77, "tensor": [[2.66, 0.03, 0], [-0.03, 2.66, 0], [0, 0, 2.98]]}, {"site": "Te", "mean": 6.4, "tensor": [[7.7, -2.22, 0], [2.22, 7.7, 0], [0, 0, 3.79]]}, {"site": "O1", "mean": -2.25, "tensor": [[-2.23, 0.21, 0], [-0.21, -2.23, 0], [0, 0, -2.29]]}, {"site": "O2", "mean": -2.43, "tensor": [[-3.17, -0.55, 0], [-1.47, -2.54, 0], [0, 0, -1.57]]}], "infrared_active_frequencies_cm-1": [116, 117, 138, 194, 265, 321, 329, 588, 621], "permittivity_that_each_adds": [1.63, 0.02, 2.76, 3.09, 0.16, 0.5, 3.18, 0.94, 0.17], "other_optical_frequencies_cm-1": [100, 105, 116, 171, 249, 357, 367, 506, 555, 667], "highest_polar_longitudinal_frequency_cm-1": 683}, "structure": {"cell": {"a": 5.741, "c": 8.952}, "sites": [["Ag", "2a", 0, 0, 0], ["Ba", "4d", 0, 0.5, 0.25], ["Te", "2b", 0, 0, 0.5], ["O", "4e", 0, 0, 0.2858], ["O", "8h", 0.2197, 0.3081, 0]], "relaxed_in": "r²SCAN", "starting_structure": "a calculated one, made by putting other elements into a structure from the Materials Project or the Crystallography Open Database and relaxing it with the learned potential PET-OMat"}, "ground_state": {"method": "r²SCAN", "program": "dft", "energy_above_hull_meV_per_atom": 0, "magnetic_order": "antiferromagnetic"}, "notes_on_the_results": {"notes": ["Of the 12.5 that the ions add to the mean permittivity, 3.18 comes from the vibration at 329 cm⁻¹ (kinetic energy 57% O and 41% Te), 3.09 from that at 194 cm⁻¹ (47% Ag, 35% O and 16% Te) and 2.76 from that at 138 cm⁻¹ (34% O, 34% Ba and 28% Te). The lowest vibration that adds 0.1 or more is at 116 cm⁻¹ (53% Ba, 24% Ag and 14% Te), and adds 1.63. The polar vibrations' mean frequency, weighted by what each adds and taken over inverse squares, is 179 cm⁻¹.", "The lowest optical vibration's kinetic energy is 89% O and 11% Ba, and the highest one's 100% O.", "Where the gap without exact exchange is narrow or closed, as it is here, HSE06's electronic permittivity can be far off.", "The structure's symmetry forbids piezoelectricity.", "For comparison, the crystal was relaxed again and calculated wholly in PBEsol, with a U of 5 eV on Ag. Its volume there is 0.4% smaller. Its gap on the k-mesh is then 0.45 eV. That gives a mean electronic permittivity of 10.66 and a static one of 23.9, with the lowest vibration at 103 cm⁻¹. That relaxation, and any run in PBEsol with phonons or Berry phases, count in this record's times, but not in its values.", "The remaining notes are on the crystal's structure and ground state.", "Without a U, the gap in r²SCAN of a compound with moments on an open d shell can be several times too narrow."]}, "run_times": {"this_property": ["r²SCAN finite-difference Γ-point phonons with their ground state (20 atoms, 144 k-points, spin-polarised): 19 min on 16 vCPUs (Intel Xeon).", "r²SCAN single point with Berry-phase polarisation, 31 runs (20 atoms, 168 k-points, spin-polarised): 19 s to 1.9 min each on 16 vCPUs, summing to 34 min.", "HSE06 single point (20 atoms, 32 k-points, spin-polarised): 63 s on 16 vCPUs (Intel Xeon).", "HSE06 DFPT permittivity and Born charges with their ground state (20 atoms, 32 k-points, further k-points of its own for the field's response, spin-polarised): 18 min on 32 vCPUs (Intel Xeon).", "PBEsol+U single point, 4 runs (20 atoms, spin-polarised): from 14 s (24 k-points, light settings) to 24 s (32 k-points) on 4 vCPUs (AMD EPYC), summing to 74 s.", "PBEsol+U single point, 2 runs (20 atoms, spin-polarised): 21 s (144 k-points) and 28 s (192 k-points) on 16 vCPUs (AMD EPYC).", "PBEsol+U search for the lowest filling of the orbitals, 2 runs (20 atoms, 12 k-points, spin-polarised, light settings): 14 to 25 s each on 4 vCPUs (AMD EPYC).", "PBEsol+U relaxation (20 atoms, 75 k-points, spin-polarised, 6 steps): 24 s on 16 vCPUs (AMD EPYC).", "PBEsol+U single point with band energies, 2 runs (20 atoms, 144 k-points, spin-polarised): 26 s (bands at 60 k-points) and 54 s (bands at 275 k-points) on 16 vCPUs (AMD EPYC).", "PBEsol+U DFPT Γ-point phonons, permittivity and Born charges with their ground state (20 atoms, 144 k-points, 600-point k-mesh for the field's response in a reduced basis, spin-polarised): 29 min on 32 vCPUs (AMD EPYC).", "Together these used 40 vCPU-hours."]}}